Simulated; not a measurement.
{"formula": "Rb3Ca2CuCl9", "space_group": "C2/m", "property": "relaxed structure and formation energy", "method": {"name": "r²SCAN+rVV10", "program": "dft"}, "notes": ["A learned potential took the relaxation's first steps, and DFT finished it. No distortion of lower symmetry was looked for, except any that an order of spins or orbitals brings, so the crystal may be unstable against one.", "The hull is built from a list of measured and predicted phases of these elements, in the same method. Most of those were relaxed by a learned potential and then loosely by DFT, which in a few left the potential's cell as it was.", "In our tests the cohesive energies of 22 transition metals missed by 0.4 eV per atom on average, and a compound carries its elements' errors in proportion.", "A label such as Rb1 counts that element's sites, in the structure's order.", "The formation energy is relative to bcc Rb, fcc Ca, fcc Cu and Cl₂ molecules.", "Our list of phases has no other structure of this formula, so none was compared.", "Without a U, the gap in r²SCAN+rVV10 of a compound with moments on an open d shell can be several times too narrow.", "r²SCAN+rVV10 can choose the wrong magnetic order, or give one to a crystal that really has none."], "caution": "Some of these results are doubtful; see the notes after them.", "values": {"formation_energy_eV_per_atom": -2.209, "energy_above_hull_meV_per_atom": 39, "cohesive_energy_eV_per_atom": 3.73, "band_gap_eV": 0.67, "gap_is_direct": false, "least_direct_gap_eV": 0.72, "density_g_per_cm3": 2.9, "volume_Å3_per_atom": 27.42, "magnetic_order": "ferromagnetic", "kind_of_order_is_decided_in_this_method": false, "net_moment_μB_per_formula_unit": 1.0, "dimensions_of_bonding": 3, "is_polar": false, "nearest_neighbours_Å": {"Cu–Cl": 2.25, "Ca–Cl": 2.66, "Rb–Cl": 3.29}, "neighbours": {"Rb1": "12 Cl at 3.29 to 3.86 Å [RbCl₁₂ cuboctahedron]", "Rb2": "11 Cl at 3.43 to 3.76 Å [1 more Cl at 4.35 Å]", "Ca": "6 Cl (3 at 2.66, 2 at 2.68 and 1 at 2.72 Å) [CaCl₆ octahedron, angles 84 to 95°]", "Cu": "6 Cl (2 at 2.25 and 4 at 2.53 Å, the nearest two 180° apart) [CuCl₆ octahedron, uneven bonds]", "Cl1 and Cl2": "2 Ca at 2.66 to 2.68 Å (180° apart) and 4 Rb at 3.57 to 3.66 Å", "Cl3": "1 Cu at 2.25 Å, 1 Ca at 2.72 Å and 3 Rb (1 at 3.29 and 2 at 3.68 Å)", "Cl4": "1 Cu at 2.53 Å, 1 Ca at 2.66 Å and 4 Rb at 3.43 to 3.86 Å"}, "lowest_mixture_of_other_formulas": [{"formula": "RbCaCl3", "space_group": "Pnma", "share_of_atoms": 0.667, "formation_energy_eV_per_atom": -2.646, "structure_is_from": "Alexandria"}, {"formula": "RbCuCl3", "space_group": "I4/mcm", "share_of_atoms": 0.333, "formation_energy_eV_per_atom": -1.451, "structure_is_from": "the Materials Project"}], "energy_above_that_mixture_meV_per_atom": 39}, "structure": {"cell": {"a": 12.581, "b": 7.325, "c": 8.935, "beta": 92.81}, "sites": [["Rb", "2a", 0, 0, 0], ["Rb", "4i", 0.3436, 0, 0.3227], ["Ca", "4i", 0.3272, 0, 0.8152], ["Cu", "2c", 0, 0, 0.5], ["Cl", "2b", 0, 0.5, 0], ["Cl", "4e", 0.25, 0.25, 0], ["Cl", "4i", 0.1266, 0, 0.6869], ["Cl", "8j", 0.1018, 0.2416, 0.3633]], "relaxed_in": "r²SCAN+rVV10", "before_relaxation": {"source": "a calculated one from the Alexandria database", "space_group": "P-3m1", "cell": {"a": 7.422, "c": 9.126}, "sites": [["Rb", "1a", 0, 0, 0], ["Rb", "2d", "1/3", "2/3", 0.3375], ["Ca", "2d", "1/3", "2/3", 0.8214], ["Cu", "1b", 0, 0, 0.5], ["Cl", "3e", 0.5, 0, 0], ["Cl", "6i", 0.1575, 0.8425, 0.6548]]}}, "notes_on_the_results": {"notes": ["Another state ties with parallel spins, which are shown by convention.", "The crystal's relaxation moved far from the starting structure.", "The crystal's relaxation began in space group P-3m1 with 15 atoms in the primitive cell, and didn't keep that symmetry.", "Through its 6 Cl, Ca shares corners with 3 Ca (Ca–Cl–Ca 180°) and 3 Cu. Through its 6 Cl, Cu shares corners with 6 Ca. That count leaves out Rb.", "The magnetic order is undecided, since the lowest states are too close to rank with confidence. The spins lie 7.3 Å or more apart and hardly couple, so they would be paramagnetic at all but the lowest temperatures.", "The starting structure's symmetry leaves electrons in a partly filled degenerate level, so strains that split it were tried too, and led to this state.", "The band gap is indirect, from the zone-boundary point k = (0, 0, 0.5) to the zone-boundary point k = (1, 0, −0.5). Both edges of the gap belong to the minority spin. The least direct gap within one spin lies at the zone-boundary point k = (1, 0, −0.5). Here k is in the reciprocal axes of the conventional cell."], "on_the_method": {"known_error": "On compounds with a large volume per atom in our tests, it missed measured formation enthalpies by 0.06 eV per atom and volumes by 1.7% on average. Its competing phases and elements may have used any of our builds. Put on one zero, their energies agreed within 0.13 meV per atom in nine of ten, but about one magnetic run in fifty ended in another state."}}, "run_times": {"relaxation_and_ground_state": ["The learned potential PET-MAD, first guess at the structure, which DFT may not use (15 atoms): 10 s on 4 vCPUs (Intel Xeon).", "r²SCAN+rVV10 single point, 3 runs (15 atoms): from 15 s (4×4×4 k-mesh, light settings) to 33 s (18 k-points, spin-polarised) on 4 vCPUs (Intel Xeon), summing to 70 s.", "r²SCAN+rVV10 single point, 17 runs (spin-polarised): from 4 s (15 atoms, 4×4×4 k-mesh, light settings) to 58 s (30 atoms, 48 k-points) on 16 vCPUs, summing to 5.8 min.", "r²SCAN+rVV10 relaxation, 3 runs (spin-polarised): from 31 s (15 atoms, 100 k-points, 6 steps) to 83 s (30 atoms, 24 k-points, 7 steps) on 16 vCPUs (Intel Xeon), summing to 2.4 min.", "r²SCAN+rVV10 single point with band energies, 2 runs (15 atoms, 90 k-points, spin-polarised): 41 s (bands at 30 k-points) and 51 s (bands at 87 k-points) on 16 vCPUs (Intel Xeon).", "Together these used 2.7 vCPU-hours."]}}